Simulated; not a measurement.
{"material": "amorphous Hf₁₈Ti₇Te₇₅ oxide", "nominal_atomic_percent": {"Hf": 6.0, "O": 66.67, "Te": 25.0, "Ti": 2.33}, "how_its_cells_were_made": "The learned potential PET-MAD-S 1.6 cooled 6 melts of about 100 atoms (starting temperature 3000 to 3200 K) at 66 to 71 K/ps, with its pressure corrected to DFT's, to 45% of their starting temperature, and then to 300 K in a few ps. VASP, in r²SCAN+rVV10 without spin, then relaxed each glass's atoms and volume at 0 K. Springs kept the hot anions from pairing. So fast a quench leaves more disorder than a real glass has, and the composition may really crystallise or unmix.", "cell": "Number 3 of 6. One cell's values scatter about the glass's.", "atoms_in_the_cell": {"Hf": 6, "O": 66, "Te": 25, "Ti": 2}, "structure": {"method": "A learned potential's quench, last relaxed in r²SCAN+rVV10 by our DFT code.", "cubic_cell_side_angstrom": 11.511, "positions_angstrom": {"Hf": [[3.65, 5.43, 3.74], [6.84, 10.68, 10.23], [1.96, 2.4, 9.89], [1.27, 9.26, 9.43], [4.53, 9.67, 8.33], [10.65, 0.8, 5.33]], "O": [[10.04, 0.79, 11.38], [10.65, 10.06, 9.93], [2.17, 6.46, 2.68], [2.5, 10.03, 7.77], [6.09, 1.44, 4.69], [5.42, 5.41, 6.68], [10.28, 7.7, 10.97], [0.01, 2.99, 10.33], [0.16, 8.64, 7.85], [3.93, 2.16, 10.89], [11.11, 8.47, 5.1], [2.55, 5.92, 5.46], [3.28, 9.09, 9.9], [2.11, 3.83, 4.18], [4.59, 8.02, 7.19], [2.12, 10.11, 4.97], [5.37, 4.26, 9.21], [5.77, 10.3, 0.58], [10.93, 10.67, 3.86], [1.64, 0.06, 9.9], [4.76, 7.0, 4.54], [8.29, 9.7, 11.15], [2.39, 4.42, 10.18], [9.99, 6.47, 8.43], [1.42, 5.41, 7.85], [7.96, 5.66, 1.69], [8.85, 7.97, 1.57], [8.11, 6.56, 4.24], [6.23, 7.42, 0.55], [1.48, 1.55, 0.41], [3.62, 1.48, 3.74], [9.95, 4.5, 0.22], [10.0, 2.16, 6.66], [5.69, 8.81, 9.97], [0.9, 4.1, 1.43], [1.18, 1.38, 4.98], [8.62, 2.47, 2.1], [7.0, 0.44, 2.42], [8.68, 0.94, 4.25], [3.39, 2.03, 8.39], [6.59, 1.05, 11.23], [5.94, 2.92, 2.07], [7.62, 3.8, 4.32], [8.33, 0.24, 9.24], [6.74, 9.96, 8.16], [10.86, 1.75, 3.37], [4.94, 10.99, 6.65], [3.55, 4.25, 1.85], [5.48, 5.73, 2.46], [0.21, 4.15, 5.96], [9.16, 8.06, 6.59], [0.91, 2.63, 8.03], [7.06, 6.53, 8.2], [3.96, 6.52, 10.99], [5.9, 2.81, 6.94], [8.29, 6.15, 10.55], [9.49, 10.73, 6.1], [11.06, 6.49, 1.7], [9.24, 4.97, 6.22], [7.1, 9.65, 5.45], [0.35, 11.41, 6.82], [4.93, 11.41, 9.48], [1.13, 9.64, 0.07], [1.49, 7.22, 9.8], [1.6, 11.09, 2.36], [4.76, 3.93, 4.57]], "Te": [[5.02, 1.91, 9.35], [4.62, 2.31, 5.48], [1.9, 2.11, 3.33], [9.93, 9.29, 0.39], [4.56, 8.29, 11.46], [1.25, 5.98, 1.12], [6.62, 4.45, 7.85], [8.47, 7.38, 9.14], [10.8, 3.59, 7.58], [9.23, 9.21, 5.02], [2.85, 6.01, 9.27], [9.12, 4.98, 4.37], [5.84, 7.2, 6.06], [5.22, 4.4, 1.08], [0.97, 9.67, 3.51], [7.04, 7.22, 2.3], [10.97, 7.26, 6.84], [10.17, 0.38, 9.57], [9.44, 0.82, 2.48], [6.84, 11.11, 6.59], [5.56, 0.55, 1.24], [2.16, 11.42, 6.44], [2.16, 11.25, 0.28], [11.01, 2.98, 0.61], [2.1, 4.36, 6.35]], "Ti": [[7.17, 2.31, 3.39], [9.41, 6.2, 0.57]]}}, "density": {"method": "The volume that VASP's r²SCAN+rVV10 gave after the learned potential's quench.", "known_error": "It was 4% from the measured density (root mean square) in 45 oxide glasses and dense films.", "g_per_cm3": 5.89}, "thermal_conductivity": {"method": "Calculated by the harmonic theory of Allen and Feldman, in r²SCAN+rVV10 without spin, by our plane-wave PAW DFT code. That relaxed the cell's atoms again at its volume, to 0.003 eV/Å, and found its force constants by perturbation theory, at 500 eV and Γ. They were interpolated to 4×4×4 wavevectors, with the long-ranged forces of the Born charges. A mode's diffusivity sums its couplings to the others by the heat flux, and we gave that sum's delta function a Gaussian's standard deviation of 1 meV, which is four spacings of the lower half of the modes. The modes have Bose–Einstein statistics, and the structure is frozen at every temperature. Anharmonicity, the long free paths of sound waves, any electrons' heat and a film's interfaces are left out.", "known_error": "It usually reads low, and it failed its check on films. For about 55 bulk oxide glasses at room temperature, it gave a median 0.8 of the measured value, and 0.65 to 1.1 for eight in ten. About a quarter of those were measured as diffusivities, which we multiplied by our own heat capacities. For 19 oxide and nitride films the median was 0.8 too, but that range was 0.5 to 1.6, and it predicted the changes between one laboratory's films no better than assuming none. In–Zn and In–Ga–Zn oxides read 0.45 to 0.75, and no oxide of Hf or Zr could be checked. Other temperatures are nearly unchecked, and the cold values can be much lower still, as Si₃N₄'s was at 100 K.", "at_300_k_w_per_m_k": 0.502, "along_x_y_and_z_at_300_k_w_per_m_k": [0.515, 0.499, 0.492], "by_temperature_w_per_m_k": {"100 K": 0.273, "150 K": 0.361, "200 K": 0.424, "250 K": 0.469, "300 K": 0.502, "400 K": 0.543, "500 K": 0.567, "600 K": 0.581}}, "dielectric_response": {"method": "Perturbation theory in r²SCAN+rVV10 by our DFT code, on a shifted 2×2×2 mesh, with the ions' part from the harmonic modes at Γ. One soft mode can dominate that part in a cell.", "known_error": "These weren't themselves checked against measurements. In 356 oxide cells both constants were a median 2% above those of a method in VASP, whose static constant erred by about 25% against measured oxides. That one was 1.6 to 1.8 times too high for five of nine films with much La or Zr, and only 0.4 to 0.6 of the four highest measured constants, those of Nb₂O₅, SrTa₂O₆, LaLuO₃ and a bismuth borate.", "electronic_dielectric_constant": 4.4, "static_dielectric_constant": 19.5, "mean_born_charges_e": {"Hf": 5.24, "O": -2.21, "Te": 4.15, "Ti": 5.17}}, "run_times": ["r²SCAN+rVV10 relaxation, perturbation theory with a field and Allen–Feldman sums in our DFT code (99 atoms): 745 s on 16 vCPUs (AMD EPYC)."]}